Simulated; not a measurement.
{"formula": "Sc3PdCu8", "space_group": "P3m1", "property": "Bader charges", "method": {"name": "r²SCAN, with Bader's analysis of the density", "program": "our DFT code", "known_error": "In our tests on over 100 crystals, our DFT code's and VASP's mean charges of an element differed by 0.01 e in the median, and by about 0.3 e at most, in perchlorates, where our DFT code's match a calculation with all the electrons."}, "notes": ["Sites are numbered by element in the order of the structure's list, and are given only where an element's atoms differ by 0.05 e or more.", "A Bader charge is not an oxidation state: in a salt it's usually smaller, and in an alloy it also counts how the atoms share the space.", "Our own script averages the atoms' charges, and gives any maximum of the density on a bond between two like atoms of a non-metal or metalloid to those atoms.", "Electrons between the atoms, as in an electride, count as an atom's unless the density has a maximum there."], "structure": {"cell": {"a": 4.915, "c": 8.09}, "sites": [["Sc", "1a", 0, 0, 0], ["Sc", "1a", 0, 0, 0.3955], ["Sc", "1b", "1/3", "2/3", 0.5582], ["Pd", "1b", "1/3", "2/3", 0.9095], ["Cu", "1c", "2/3", "1/3", 0.456], ["Cu", "1c", "2/3", "1/3", 0.962], ["Cu", "3d", 0.4968, 0.5032, 0.2105], ["Cu", "3d", 0.8336, 0.1664, 0.7121]], "relaxed_in": "r²SCAN", "starting_structure": "a calculated one from the Alexandria database"}, "values": {"mean_charges_e": {"Sc": 1.56, "Pd": -0.73, "Cu": -0.49}, "charges_of_unlike_sites_e": {"Sc1": 1.61, "Sc2": 1.52, "Sc3": 1.54, "Cu1": -0.71, "Cu2": -0.26, "Cu3": -0.53, "Cu4": -0.46}, "mean_basin_volumes_Å3": {"Sc": 11.1, "Pd": 19.4, "Cu": 14.6}}, "ground_state": {"method": "r²SCAN", "program": "our DFT code", "energy_above_hull_meV_per_atom": 22, "magnetic_order": "none"}, "run_times": {"this_property": ["Our DFT code, r²SCAN single point with Bader charges (12 atoms, 600 k-points): 74 s on 4 vCPUs (AMD EPYC)."]}}